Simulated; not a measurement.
{"formula": "Na2MnGe2Se6", "space_group": "I4/mcm", "property": "relaxed structure and ground state", "method": {"name": "vdW-DF-cx", "program": "VASP 6.6.1", "in_general": "The crystal is relaxed with density functional theory in VASP, a plane-wave PAW code, using vdW-DF-cx, a nonlocal van der Waals functional, with spin. DFT starts from a learned potential's guess (PET-MAD or PET-OMat) where that lies near the starting structure, and from the starting structure too where the guess goes far. A few collinear magnetic orders are tried wherever a moment survives, and the relaxation keeps the starting symmetry unless such an order lowers it. All this is at 0 K, for perfectly ordered crystals, without zero-point energy, spin–orbit coupling or a Hubbard U. VASP gives the energies, forces and stresses, and our own optimiser moves the atoms and the cell, with the stress corrected for the finite cutoff.", "caveats": ["This functional's exchange is a GGA's, which makes a magnetic insulator's gap far too narrow, or closes it. In our test rev-vdW-DF2 gave NiCl₂ 1.0 eV, where HSE06 gave 4.2."]}, "notes": ["This functional's exchange is a GGA's, which makes a magnetic insulator's gap far too narrow, or closes it. In our test rev-vdW-DF2 gave NiCl₂ 1.0 eV, where HSE06 gave 4.2."], "values": {"volume_Å3_per_atom": 25.45, "density_g_per_cm3": 4.27, "formation_energy_eV_per_atom": -0.548, "band_gap_eV": 0.96, "least_direct_gap_eV": 1.01, "magnetic_order": "antiferromagnetic", "net_spin_moment_μB_per_formula_unit": 0.0, "largest_atomic_spin_moment_μB": 4.09}, "structure": {"cell": {"a": 7.709, "c": 18.842}, "sites": [["Na", "8f", 0, 0, 0.1069], ["Mn", "4b", 0, 0.5, 0.25], ["Ge", "8g", 0, 0.5, 0.0858], ["Se", "8h", 0.1675, 0.6675, 0], ["Se", "16l", 0.1739, 0.6739, 0.3393]], "relaxed_in": "vdW-DF-cx", "starting_structure": "a measured one from the Crystallography Open Database", "before_relaxation": {"space_group": "I4/mcm", "cell": {"a": 7.772, "c": 19.077}, "sites": [["Na", "8f", 0, 0, 0.113], ["Mn", "4b", 0, 0.5, 0.25], ["Ge", "8g", 0, 0.5, 0.0842], ["Se", "8h", 0.1624, 0.6624, 0], ["Se", "16l", 0.1705, 0.6705, 0.3423]]}}, "measured": ["Measured at 153 K: a = 7.772 Å and c = 19.077 Å (Zhou et al., Journal of Materials Chemistry C, 2016; COD 7235124). The relaxed volume is 2.8% smaller. In the measured cell, the relaxed fractional coordinates put every atom within 0.12 Å of its measured place."], "notes_on_the_results": {"notes": ["Relaxed Na₂MnGe₂Se₆: space group I4/mcm, 22 atoms in the primitive cell, 25.45 Å³ per atom, 4.27 g/cm³", "Neighbours: Na has 8 Se (4 at 3.02 and 4 at 3.51 Å). Mn has 4 Se at 2.53 Å [MnSe₄ tetrahedron, angles 97 to 116°]. Ge has 4 Se (2 at 2.36 and 2 at 2.44 Å) [GeSe₄ tetrahedron, angles 97 to 113°]. Se1 has 2 Ge at 2.44 Å (83° apart) and 4 Na at 3.51 Å. Se2 has 1 Ge at 2.36 Å, 1 Mn at 2.53 Å (Ge–Se–Mn 78°) and 2 Na at 3.02 Å. The shortest Mn–Ge distance is 3.09 Å, Ge–Ge 3.23 Å and Na–Ge 3.88 Å.", "DFT ends in this structure both from the starting structure and from a learned potential's guess.", "Formation energy: −0.548 eV per atom, from bcc Na (space group Im-3m), antiferromagnetic fcc Mn (space group Fm-3m, not its usual form), Ge (space group Fd-3m) and trigonal Se (space group P3_121).", "Magnetism: antiferromagnetic, with no net moment. Spins are opposed in all of the Mn–Mn pairs at 5.45 Å and in none at 7.71 Å. The spins form alternating (100) layers, 3.9 Å apart. The moments within atomic spheres, whose radii are about 0.4 of each atom's shortest bond and so grow with it, are Mn ±4.09 μB.", "This is the lowest state found from seven collinear starts. On the structure relaxed from parallel spins, rougher runs with fewer k-points give the states these energies in meV per Mn, by the share of Mn–Mn pairs that are opposed: this order (all at 5.45 Å and none at 9.42 Å), −17.8; half at 5.45 Å and half at 9.42 Å, −14.5; none at 5.45 Å and all at 9.42 Å, −13.1; all at 5.45 Å and all at 9.42 Å, −10.1; parallel, 0. With the full k-points, and relaxed only where that promised a gain, this state lies 20 meV per Mn below parallel spins. Relaxing this order promised next to no gain, so its structure is the one to which the parallel start relaxed. The list leaves out further states, from −9.7 up.", "Band gap (vdW-DF-cx): 0.96 eV, indirect. The least direct gap is 1.01 eV. That is in the zone of the magnetic cell, which is twice as large as the crystal's primitive cell and folds its bands."]}, "run_times": {"this_calculation": ["VASP, vdW-DF-cx single point, 15 runs (spin-polarised): from 65 s (22 atoms, 9 k-points, light settings) to 14 min (44 atoms, 16 k-points, light settings) on 32 vCPUs, summing to 83 min.", "The learned potential PET-OMat, finite-difference Hessian to precondition DFT's relaxation, 4 runs (22 atoms): 7 to 9 s each on 4 vCPUs (AMD EPYC), summing to 31 s.", "VASP, vdW-DF-cx relaxation, 4 runs (22 atoms, spin-polarised): from 4.6 min (9 k-points, 3 steps) to 7.1 min (9 k-points, 5 steps) on 32 vCPUs (AMD EPYC), summing to 23 min.", "VASP, vdW-DF-cx single point with band energies (44 atoms, 16 k-points, bands at 53 k-points, spin-polarised): 77 min on 32 vCPUs (AMD EPYC).", "Together these used 98 vCPU-hours."]}}